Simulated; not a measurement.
{"formula": "Ba5Ta4O15", "space_group": "P-3m1", "property": "the band gap in LAK, TASK, mTASK or HLE17, semilocal stand-ins for a hybrid", "method": {"name": "a meta-GGA made for gaps, starting from the crystal as relaxed in r²SCAN", "program": "VASP 6.6.1", "settings": {"functional": "HLE17"}, "run_in": "HLE17", "in_general": "Each meta-GGA is self-consistent on the ground state's structure and magnetic order, without spin–orbit coupling. Against measured gaps, our mean signed errors for s–p semiconductors and for insulators over 4.5 eV were: TASK +0.1 and −0.5 eV, mTASK +0.4 and +0.5, LAK −0.2 and −2.4, HLE17 −0.3 and −1.7, and r²SCAN −0.6 and −2.5. All were low for oxides with empty d shells, and TASK averaged −0.7 in oxides and fluorides. VASP gives the levels, and our own scripts find the band edges. Any check in GPAW calls Libxc through a wrapper of our own for LAK and HLE17, and makes some of its PAW files afresh.", "caveats": ["HLE17's authors scaled its exchange and correlation empirically, partly to match semiconductors' measured band gaps, and this crystal may have been among those used."]}, "structure": {"cell": {"a": 5.8, "c": 11.85}, "sites": [["Ba", "1a", 0, 0, 0], ["Ba", "2d", "1/3", "2/3", 0.2114], ["Ba", "2d", "1/3", "2/3", 0.5681], ["Ta", "2c", 0, 0, 0.3137], ["Ta", "2d", "1/3", "2/3", 0.8962], ["O", "3e", 0.5, 0, 0], ["O", "6i", 0.1633, 0.8367, 0.3859], ["O", "6i", 0.1689, 0.8311, 0.8093]], "relaxed_in": "r²SCAN", "starting_structure": "a measured one from the Crystallography Open Database"}, "values": {"band_gap_in_HLE17_in_eV": 3.37, "excess_of_the_least_direct_gap_over_the_band_gap_in_HLE17_in_eV": 0.02}, "notes_on_the_results": {"notes": ["Band gap in HLE17, by VASP, on the structure that r²SCAN gave: 3.37 eV, indirect, from A to Γ. At their nearest, the two edges' k-points lie 0.27 Å⁻¹ apart. The least direct gap is 3.39 eV, at A.", "Band gap in r²SCAN itself, by our DFT code in the ground state: 3.62 eV, indirect, from A to Γ."]}, "run_times": {"this_calculation": ["VASP, HLE17 ground state and band-edge search (24 atoms, 36 k-points): 7.0 min on 16 vCPUs (AMD EPYC)."]}}